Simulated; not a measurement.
{"formula": "PtGeSeS2", "space_group": "C2/m", "property": "Seebeck coefficient against doping and temperature", "of": {"carriers": "electrons"}, "method": {"name": "Boltzmann equation at a constant relaxation time, on r²SCAN's bands with spin–orbit coupling and without rVV10", "program": "The DFT code and BoltzTraP2 26.3.1", "known_error": "In our only tests with gaps over 1 eV in r²SCAN, on three oxides and TiCoSb, whose gaps reach 2.2 eV, it fell short of all 14 measured coefficients, typically by a third. Our checks add no k-points between the lines that a note describes, so a value can occasionally be off by several times what they show, above all where many bands cross near an edge, as in a supercell."}, "notes": ["Each mass is that of one parabolic band with as many electrons and the same conductivity or Seebeck coefficient.", "The values without an axis are for grains of all orientations side by side. In so low a symmetry the axes are the conductivity's principal ones, which are found anew at each doping and temperature.", "While one sign of carrier conducts, the coefficient depends on how the relaxation time changes with energy, and not on its length. The second set of values has scattering in proportion to the density of states, which in doped crystals missed measurements by more, nearly always falling short, and sometimes had the wrong sign.", "Doping only moves the Fermi level in the static crystal's bands, which is crude at 10²¹ per cm³. Phonon drag and polarons are left out, and whether the crystal can be so doped or so heated isn't calculated.", "The remaining notes are on the crystal's structure and ground state.", "The gap in r²SCAN+rVV10 is typically 20 to 30% too narrow, by our tests."], "values": {"net_doping_per_cm3": [1e+18, 1e+19, 1e+20, 1e+21], "seebeck_coefficient_microvolt_per_K": {"300 K": [-382, -194, -63, -49], "600 K": [-480, -286, -124, -82], "900 K": [-549, -358, -187, -109]}, "seebeck_coefficient_with_scattering_by_density_of_states_microvolt_per_K": {"300 K": [-334, -149, -26, 22], "600 K": [-418, -224, -59, 17], "900 K": [-470, -275, -96, 5]}, "seebeck_coefficient_by_axis_microvolt_per_K": {"best conducting": {"300 K": [-383, -195, -65, -64], "600 K": [-482, -288, -128, -95], "900 K": [-551, -359, -186, -117]}, "second": {"300 K": [-380, -192, -66, -34], "600 K": [-482, -289, -137, -71], "900 K": [-565, -375, -209, -106]}, "third": {"300 K": [-385, -196, -54, -37], "600 K": [-473, -277, -101, -65], "900 K": [-523, -330, -149, -90]}}, "conductivity_over_relaxation_time_1e18_per_ohm_m_s": {"300 K": [0.065, 0.64, 5.5, 33], "600 K": [0.059, 0.58, 5.2, 33], "900 K": [0.052, 0.52, 4.7, 32]}, "conductivity_over_relaxation_time_by_axis_1e18_per_ohm_m_s": {"best conducting": {"300 K": [0.08, 0.78, 6.9, 50], "600 K": [0.073, 0.72, 6.5, 49], "900 K": [0.066, 0.65, 5.9, 46]}, "second": {"300 K": [0.065, 0.63, 5.6, 38], "600 K": [0.058, 0.58, 5.3, 38], "900 K": [0.054, 0.53, 5.1, 38]}, "third": {"300 K": [0.05, 0.49, 4.1, 11], "600 K": [0.045, 0.45, 3.6, 12], "900 K": [0.038, 0.37, 3.0, 12]}}, "undoped_seebeck_coefficient_microvolt_per_K": {"600 K": null, "900 K": null}, "undoped_seebeck_coefficient_with_scattering_by_density_of_states_microvolt_per_K": {"600 K": -797, "900 K": -557}, "undoped_seebeck_coefficient_by_axis_microvolt_per_K": {"best conducting": {"600 K": null, "900 K": null}, "second": {"600 K": null, "900 K": null}, "third": {"600 K": null, "900 K": -322}}, "undoped_conductivity_over_relaxation_time_1e18_per_ohm_m_s": {"600 K": 8.1e-05, "900 K": 0.0053}, "undoped_conductivity_over_relaxation_time_by_axis_1e18_per_ohm_m_s": {"best conducting": {"600 K": 9.4e-05, "900 K": 0.0064}, "second": {"600 K": 8.7e-05, "900 K": 0.0057}, "third": {"600 K": 6.2e-05, "900 K": 0.0038}}, "undoped_carriers_of_each_sign_per_cm3": {"600 K": 960000000000000.0, "900 K": 7.4e+16}, "fermi_level_above_the_conduction_band_bottom_eV": {"300 K": [-0.05, 0.02, 0.17, 0.48], "600 K": [-0.16, -0.03, 0.14, 0.45], "900 K": [-0.29, -0.11, 0.1, 0.43]}, "conductivity_mass_in_electron_masses": {"300 K": [0.43, 0.44, 0.51, 0.85], "600 K": [0.48, 0.48, 0.55, 0.85], "900 K": [0.54, 0.55, 0.6, 0.88]}, "seebeck_mass_in_electron_masses": {"300 K": [0.42, 0.42, 0.46, 1.7], "600 K": [0.45, 0.45, 0.51, 1.4], "900 K": [0.53, 0.54, 0.61, 1.3]}, "highest_power_factor_over_relaxation_time_1e10_W_per_m_K2_s": {"300 K": 8.1, "600 K": 22, "900 K": 38}, "doping_at_that_power_factor_per_cm3": {"300 K": 1e+21, "600 K": 1e+21, "900 K": 1e+21}, "seebeck_coefficient_at_that_power_factor_microvolt_per_K": {"300 K": -49, "600 K": -82, "900 K": -109}, "with_a_coefficient_of_at_least_100_microvolt_per_K": {"highest_power_factor_over_relaxation_time_1e10_W_per_m_K2_s": {"300 K": 2.6, "600 K": 8.5}, "doping_at_that_power_factor_per_cm3": {"300 K": 2e+19, "600 K": 2e+20}, "seebeck_coefficient_at_that_power_factor_microvolt_per_K": {"300 K": -135, "600 K": -100}}, "gap_of_these_bands_eV": 1.11}, "structure": {"cell": {"a": 14.471, "b": 3.525, "c": 9.417, "beta": 109.75}, "sites": [["Pt", "4i", 0.1224, 0, 0.4894], ["Ge", "4i", 0.4201, 0, 0.1913], ["Se", "4i", 0.4051, 0, 0.6986], ["S", "4i", 0.1271, 0, 0.9644], ["S", "4i", 0.3278, 0, 0.3407]], "relaxed_in": "r²SCAN+rVV10", "starting_structure": "a calculated one from the Open Quantum Materials Database"}, "ground_state": {"method": "r²SCAN+rVV10", "program": "dft", "energy_above_hull_meV_per_atom": 78, "magnetic_order": "none"}, "notes_on_the_results": {"notes": ["The bands have a gap of 1.11 eV, against a gap of 1.16 eV without spin–orbit coupling.", "Within 0.3 eV of their bottom, the conduction bands have minima at the zone-boundary point k = (0, 0, 0.5) (one valley). Here k is in the reciprocal axes of the conventional cell. Valleys with a barrier of under 15 meV between them count as one. Where two bands cross, the interpolation can make the crossing look like a valley.", "The sums count the calculated bands' states within 1.2 eV of the band edges, with BoltzTraP2's limit on the Fermi function's argument (fd._FD_XMAX) set to 60. For the second set, our script finds the mean squared velocity at each energy in bins of 0.005 meV, on up to eight randomly shifted k-meshes.", "BoltzTraP2 interpolated the bands from 1,935 k-points that symmetry leaves distinct, and misses further points near the edges by about 1 meV. The crystal's lattice planes lie up to 8.9 Å apart, so each k-point near a band edge was put on a line of 16 across the zone, at right angles to those planes. As a check, the sums were repeated with lines of half as many, and with a Fourier series that is smoother from one line to the next, each time with other random shifts. That changes the given tables of Seebeck coefficients and conductivities by 5% or less, with a coefficient's size taken as at least 86 μV/K and at most 500. Any that it changes by over 5%, or doesn't give, is null, as is an axis's coefficient wherever its conductivity is. So is any mass or power factor that rests on one, or itself changes by over 10%, or whose best doping isn't settled.", "The undoped values hang on the gap, and the coefficient above all on the assumption that electrons and holes have the same relaxation time. At 600 and 900 K they hold only for a perfect crystal, since a real one's defects can outnumber so few carriers. At 300 K so few carriers cross the gap that they aren't given.", "The highest power factor is sought among the dopings of 10¹⁷ to 10²¹ per cm³ that give the coefficient the carriers' own sign, and leave the Fermi level within 0.5 eV of the gap. At 300, 600 and 900 K it is still rising at one of those limits. At 300 and 600 K its coefficient is under 100 μV/K in size, so the carriers' own conduction of heat would leave a poor thermoelectric."]}, "run_times": {"this_property": ["r²SCAN single point, 2 runs (10 atoms): 10 s (60 k-points) and 18 s (180 k-points) on 4 vCPUs (AMD EPYC).", "r²SCAN single point with band energies (10 atoms, 60 k-points, bands at 87 k-points): 8 s on 16 vCPUs (AMD EPYC).", "r²SCAN single point with band energies (10 atoms, 60 k-points, bands at 5 k-points): 10 s on 4 vCPUs (AMD EPYC).", "r²SCAN+SOC single point with band energies, 3 runs (10 atoms, 60 k-points): from 25 s (bands at 56 k-points) to 61 s (bands at 110 k-points) on 16 vCPUs (Intel Xeon), summing to 2.0 min.", "r²SCAN+SOC single point with band energies, 8 runs (10 atoms, 60 k-points, bands at 219 k-points): 64 s to 2.3 min each on 16 vCPUs (Intel Xeon), summing to 13 min.", "BoltzTraP2, band interpolation and Boltzmann transport, 3 runs (10 atoms, 9 bands): from 19 s (979 irreducible k-points) to 32 s (1,935 irreducible k-points) on 4 vCPUs (AMD EPYC), summing to 79 s.", "BoltzTraP2, band interpolation and search for valleys (10 atoms, 9 bands, 189 irreducible k-points): 2 s on 4 vCPUs (Intel Xeon).", "Together these used 4.1 vCPU-hours."]}}